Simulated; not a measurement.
{"material": "amorphous Si₆₃B₃₀P₇ oxide", "family": "silicate glasses and oxynitrides", "design": {"base": "Si", "second": "B", "second_percent": 30, "third": "P", "third_percent": 7, "fourth": null, "fourth_percent": 0, "nitrogen": 0}, "nominal_atomic_percent": {"B": 10.4, "O": 65.34, "P": 2.43, "Si": 21.84}, "method": "One cell of this glass, which learned potentials quenched from the melt and DFT then relaxed. One cell's values scatter about the glass's. Springs kept the hot anions from pairing. So fast a quench leaves more disorder than a real glass has, and the composition may really crystallise or unmix. VASP then calculated the cells in r²SCAN+rVV10 at one k-point, without spin. A cell counts as relaxed if no force is over 0.15 eV/Å. A learned potential proposes how the ions follow a strain or a field, and directions in which it slides are pinned. That can leave one cell's modulus a fifth too high. The moduli are Voigt's averages, an upper bound. Neighbours are counted within 1.32 times the cation's usual distance to its three nearest anions, and their means are over the cations. The mean bond length averages each kind of bond's median. The formation energy is from the elements' crystals and molecules, whose runs had their own cutoff and k-meshes, with no correction. The electrons' responses are plain r²SCAN's. The spectrum is of independent electrons on a finer mesh, with the empty bands raised by HSE06's shift. Tauc's line is fitted where α is 30,000 to 200,000 per cm, and no gap is given where it ends well below the cells' lowest transitions. The index is at 633 nm, from ε∞ in a finite field, with that spectrum's dispersion.", "check_against_measurements": {"summary": "Against measurements on dense films and bulk glasses of oxides and oxynitrides, this method's mean error, and its root-mean-square error in a change, were: density 1% low and 5% (45 cases); Young's modulus 18% low and 21% (29 cases); index 1% high and 3% (34 cases); dielectric constant κ 3% low and 37% (76 cases); Tauc gap 13% low and 23% (31 cases, and 1 with no value). Over amorphous materials of all sorts, they were 1% high and 2% for 50 bond lengths, and 1% high and 13% for 53 coordination numbers. No formation energy or thermal conductivity was compared.", "properties": {"density": {"bar": "met", "least_change_taken_as_resolved": "12%"}, "Young's modulus": {"bar": "missed, with an error in a change of 21% (23% among films), against a bar of 11% and 64% for predicting no change", "least_change_taken_as_resolved": "26%"}, "refractive index": {"bar": "missed, with an error in a change of 4.1% among films, against a bar of 3.5% and 19% for predicting no change", "least_change_taken_as_resolved": "7%"}, "dielectric constant κ": {"bar": "missed, with an error in a change of 37% (45% among films), against a bar of 15% and 90% for predicting no change", "least_change_taken_as_resolved": "57%"}, "Tauc gap": {"bar": "missed, with an error in a change of 23%, against a bar of 9% and 39% for predicting no change", "least_change_taken_as_resolved": "26%"}, "mean bond length": {"bar": "missed, with an error in a change of 2.7% among films, against a bar of 2% and 22% for predicting no change", "least_change_taken_as_resolved": "4%"}, "mean coordination number": {"bar": "missed, with an error in a change of 13% (15% among films), against a bar of 10% and 69% for predicting no change", "least_change_taken_as_resolved": "17%"}}}, "atoms_in_the_cell": {"B": 10, "O": 64, "P": 2, "Si": 22}, "density_g_per_cm3": 2.327, "youngs_modulus_gpa": 55.904, "mean_coordination": 3.706, "mean_bond_length_angstrom": 1.556, "formation_energy_ev_per_atom": -2.79, "bulk_modulus_gpa": 38.338, "shear_modulus_gpa": 22.238, "failures": [], "structure_from_the_learned_potential": {"cubic_cell_side_angstrom": 10.858, "positions_angstrom": {"B": [[4.997, 5.428, 2.022], [2.498, 5.738, 1.425], [4.112, 2.736, 0.367], [8.17, 9.442, 9.098], [2.297, 7.914, 9.563], [3.185, 1.234, 9.559], [9.563, 0.566, 2.418], [2.486, 4.729, 6.248], [3.289, 9.944, 10.537], [4.725, 3.129, 2.77]], "O": [[10.441, 8.535, 0.629], [8.213, 3.818, 2.106], [7.422, 6.05, 7.136], [5.816, 6.486, 2.042], [0.149, 4.512, 4.231], [7.444, 9.427, 7.966], [10.746, 10.777, 2.167], [6.275, 8.867, 1.22], [0.603, 1.912, 8.155], [5.363, 6.009, 9.817], [9.099, 8.699, 5.593], [8.146, 7.203, 1.021], [7.409, 10.402, 4.623], [7.898, 2.037, 0.054], [6.05, 4.402, 5.727], [10.246, 3.96, 6.845], [4.844, 5.917, 7.281], [1.549, 9.207, 2.767], [10.017, 3.639, 0.257], [10.831, 10.613, 9.654], [8.362, 10.792, 2.26], [0.67, 4.379, 9.158], [6.209, 4.107, 8.236], [10.338, 10.603, 7.05], [1.956, 0.749, 3.539], [8.69, 3.303, 4.823], [6.395, 1.362, 8.753], [10.132, 6.347, 2.323], [0.863, 8.493, 6.423], [5.123, 2.179, 6.424], [5.401, 4.324, 2.69], [5.626, 10.841, 2.695], [9.001, 1.4, 8.598], [2.889, 7.861, 4.67], [7.086, 1.897, 3.458], [2.729, 10.79, 9.642], [4.222, 10.429, 0.544], [5.142, 8.273, 8.334], [7.474, 8.001, 3.497], [9.207, 5.853, 4.952], [4.087, 8.683, 2.56], [5.053, 3.456, 10.529], [2.002, 3.733, 7.027], [10.21, 6.143, 10.598], [3.072, 2.091, 10.606], [3.818, 1.597, 8.431], [3.54, 4.41, 5.462], [1.542, 5.036, 0.717], [1.912, 5.983, 6.296], [7.904, 10.401, 10.056], [6.367, 8.436, 5.882], [3.799, 5.357, 1.333], [4.189, 2.508, 1.702], [0.077, 10.206, 4.538], [4.598, 2.607, 4.006], [9.665, 1.832, 2.898], [0.527, 7.182, 4.338], [1.001, 8.165, 9.295], [5.213, 10.539, 7.11], [2.182, 6.796, 2.235], [2.979, 6.918, 8.907], [2.995, 8.611, 10.532], [7.474, 4.554, 10.546], [9.249, 8.62, 9.175]], "P": [[6.252, 5.185, 7.059], [0.977, 10.563, 3.291]], "Si": [[4.781, 3.363, 5.408], [10.435, 0.683, 8.365], [6.028, 4.519, 9.827], [0.621, 3.501, 7.816], [4.576, 6.805, 8.639], [7.62, 8.81, 4.91], [8.419, 3.519, 0.514], [9.741, 7.1, 0.95], [6.017, 9.15, 7.293], [7.756, 1.097, 9.589], [10.631, 9.019, 9.94], [7.09, 0.308, 3.246], [0.222, 4.784, 10.645], [8.419, 2.78, 3.331], [6.946, 7.62, 1.995], [1.601, 7.357, 5.526], [10.494, 9.463, 5.923], [10.424, 6.02, 3.849], [5.178, 1.193, 7.679], [5.012, 9.707, 1.745], [2.694, 8.1, 3.065], [9.775, 4.354, 5.362]]}}, "structure_relaxed_by_dft": {"cubic_cell_side_angstrom": 10.894, "positions_angstrom": {"B": [[5.013, 5.456, 2.025], [2.503, 5.764, 1.419], [4.15, 2.753, 0.368], [8.197, 9.468, 9.151], [2.309, 7.948, 9.588], [3.203, 1.245, 9.602], [9.554, 0.541, 2.427], [2.502, 4.743, 6.281], [3.296, 9.984, 10.573], [4.759, 3.145, 2.785]], "O": [[10.49, 8.556, 0.633], [8.23, 3.817, 2.11], [7.441, 6.064, 7.145], [5.843, 6.51, 2.022], [0.146, 4.527, 4.236], [7.469, 9.44, 8.018], [10.722, 10.752, 2.198], [6.287, 8.9, 1.237], [0.598, 1.923, 8.19], [5.381, 6.031, 9.843], [9.148, 8.754, 5.573], [8.179, 7.249, 1.032], [7.418, 10.436, 4.636], [7.929, 2.049, 0.048], [6.07, 4.41, 5.761], [10.291, 3.966, 6.853], [4.868, 5.928, 7.308], [1.534, 9.23, 2.788], [10.046, 3.663, 0.269], [10.864, 10.637, 9.679], [8.341, 10.821, 2.264], [0.645, 4.395, 9.189], [6.242, 4.132, 8.266], [10.376, 10.632, 7.08], [1.932, 0.768, 3.43], [8.73, 3.299, 4.828], [6.424, 1.369, 8.788], [10.157, 6.376, 2.34], [0.87, 8.518, 6.433], [5.152, 2.187, 6.459], [5.408, 4.359, 2.714], [5.619, 10.871, 2.716], [9.035, 1.387, 8.631], [2.886, 7.88, 4.669], [7.098, 1.903, 3.475], [2.723, 10.842, 9.695], [4.247, 10.46, 0.535], [5.161, 8.291, 8.343], [7.488, 8.027, 3.511], [9.23, 5.859, 4.966], [4.077, 8.717, 2.552], [5.085, 3.478, 10.561], [2.011, 3.762, 7.08], [10.238, 6.165, 10.645], [3.099, 2.117, 10.642], [3.85, 1.582, 8.471], [3.553, 4.401, 5.496], [1.546, 5.066, 0.704], [1.933, 6.002, 6.307], [7.931, 10.441, 10.099], [6.415, 8.466, 5.911], [3.809, 5.385, 1.342], [4.251, 2.516, 1.703], [0.135, 10.275, 4.578], [4.632, 2.622, 4.025], [9.668, 1.813, 2.894], [0.524, 7.191, 4.36], [1.007, 8.191, 9.33], [5.258, 10.574, 7.141], [2.183, 6.826, 2.227], [2.998, 6.954, 8.929], [3.006, 8.647, 10.559], [7.5, 4.572, 10.586], [9.279, 8.642, 9.229]], "P": [[6.274, 5.2, 7.084], [0.962, 10.594, 3.277]], "Si": [[4.805, 3.366, 5.437], [10.476, 0.681, 8.392], [6.055, 4.542, 9.858], [0.619, 3.514, 7.846], [4.594, 6.826, 8.661], [7.652, 8.844, 4.919], [8.445, 3.531, 0.516], [9.774, 7.128, 0.961], [6.053, 9.178, 7.323], [7.785, 1.101, 9.622], [10.67, 9.042, 9.976], [7.082, 0.311, 3.262], [0.217, 4.805, 10.681], [8.437, 2.781, 3.338], [6.968, 7.651, 2.002], [1.606, 7.374, 5.541], [10.548, 9.507, 5.937], [10.45, 6.037, 3.864], [5.21, 1.194, 7.711], [5.017, 9.74, 1.752], [2.688, 8.127, 3.065], [9.808, 4.359, 5.369]]}}, "run_times": ["melt and quench on the learned potential PET-MAD-S 1.6 (with VASP's single points, to correct its pressure), 6 runs (98 to 104 atoms): 5,725 to 6,508 s each on 4 vCPUs (AMD EPYC).", "r²SCAN+rVV10 relaxation in VASP, 6 runs (98 to 104 atoms): 301 to 1,233 s each on 16 vCPUs (AMD EPYC, Intel Xeon).", "r²SCAN response to a field in VASP, 4 runs (98 to 104 atoms): 859 to 1,578 s each on 16 vCPUs (AMD EPYC, Intel Xeon).", "r²SCAN response to a field in VASP (again, by damped steps, as the Born charges had missed their sum rule), 2 runs (98 to 104 atoms): 2,544 to 3,294 s each on 16 vCPUs (AMD EPYC).", "r²SCAN+rVV10 force constants in VASP, 4 runs (98 to 104 atoms): 427 to 766 s each on 16 vCPUs (AMD EPYC, Intel Xeon).", "r²SCAN+rVV10 elastic constants in VASP, 4 runs (98 to 104 atoms): 676 to 951 s each on 16 vCPUs (AMD EPYC, Intel Xeon).", "HSE06 levels in VASP, 4 runs (98 to 104 atoms): 122 to 181 s each on 16 vCPUs (AMD EPYC, Intel Xeon).", "r²SCAN optical spectrum in VASP, 4 runs (98 to 104 atoms): 456 to 613 s each on 16 vCPUs (AMD EPYC, Intel Xeon).", "r²SCAN+rVV10 elastic constants in VASP, with no result, 2 runs: 964 to 983 s each on 16 vCPUs (AMD EPYC, Intel Xeon)."]}